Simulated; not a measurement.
{"formula": "Cu2MgO4", "space_group": "Pbcm", "property": "band gap", "method": {"name": "HSE06, without phonons or spin–orbit coupling, but for the values that name the coupling", "program": "dft", "known_error": "In our one test on a compound with trivalent Cu, Ag or Au, the mixed-valent AgO, HSE06's gap was a few tenths of an eV narrower than the measured one, though it often overstates other metals' gaps between d levels."}, "notes": ["If this gap lies between the filled and the empty d levels of Cu, HSE06 may overstate it, since in pyrite it sets such levels over 1 eV farther apart than GW does (Zhang and Jiang, 2021, Front. Chem. 9, 747972).", "HSE06's band edges were sought on its k-mesh, at points where the ground state's bands lie at or near their edges, and where its own levels pointed to a narrower gap. So a place that symmetry doesn't fix is usually taken from those bands, and is only rough.", "Coordinates of k are in the reciprocal axes of the conventional cell."], "values": {"band_gap_eV": 1.93, "gap_type": "indirect", "valence_top_at": "Γ", "conduction_bottom_at": "near k = (0.37, 0, 0)", "least_direct_gap_eV": 2.03, "least_direct_gap_at": "near k = (0.22, 0, 0)", "band_gap_with_spin_orbit_eV": 1.93}, "structure": {"cell": {"a": 3.053, "b": 9.854, "c": 9.059}, "sites": [["Cu", "8e", 0.1494, 0.1148, 0.0696], ["Mg", "4d", 0.3808, 0.8479, 0.25], ["O", "4c", 0.4978, 0.25, 0], ["O", "4d", 0.1237, 0.2005, 0.25], ["O", "8e", 0.1301, 0.0447, 0.6168]], "relaxed_in": "r²SCAN", "starting_structure": "a calculated one from the Materials Project"}, "ground_state": {"method": "r²SCAN", "program": "dft", "energy_above_hull_meV_per_atom": 12, "band_gap_eV": 0.69, "magnetic_order": "none"}, "notes_on_the_results": {"notes": ["Spin–orbit coupling doesn't change the gap in r²SCAN on this structure, and so is taken not to change HSE06's.", "In hindsight, the test on AgO probably shows no error of HSE06's."]}, "run_times": {"this_property": ["HSE06 single point with band energies (28 atoms, 81 k-points, bands at 12 k-points): 58 s on 16 vCPUs (AMD EPYC).", "r²SCAN+SOC single point with band energies (28 atoms, 81 k-points, with a search for the band edges over many further k-points): 30 s on 16 vCPUs (AMD EPYC).", "Together these used 23 vCPU-minutes.", "Of these, the runs added for a study of the band edges with spin–orbit coupling (methods run: r²SCAN+SOC) used 8.0 vCPU-minutes.", "A calculation may also rest on runs that weren't added for it."]}}